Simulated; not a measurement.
{"conductor": "Rh (fcc)", "boundary": "Σ5 (001) twist boundary", "disorientation_deg": 36.9, "guest": "Mo", "series": ["The resistance that guests add to the Σ5 (001) twist boundary of Rh (fcc)", "The resistance that Mo adds to conductors' grain boundaries"], "method": "Landauer transmission at zero bias between two semi-infinite perfect crystals, from plane-wave PAW DFT in our DFT code, in r²SCAN, PBEsol and LAK (the meta-GGA of Lebeda, Aschebrock and Kümmel), all on one structure. The junction's potential comes from a slab of 140 atoms, with about 15 Å or more of each crystal, k-points that span 38 Å or more, a Gaussian smearing of 0.1 eV and no search for lower electronic states. Each crystal's potential comes from a bulk run of its own. The plane waves fade out smoothly around 450 eV in r²SCAN, 360 eV in PBEsol and 570 eV in LAK. The conductance per area, G, is averaged over the electrons' energies at 300 K, with the atoms at rest, and is summed over 573 inequivalent k-points in r²SCAN, which the program refined. With G₁ and G₂ the perfect crystals' ballistic conductances, the specific resistance is 1/G − (1/G₁ + 1/G₂)/2, a formula that takes the arriving electrons' directions to be randomised. 1 fΩ m² is 10⁻¹⁵ Ω m². Those sizes and methods are of the cell with 2.77 guests per nm². The clean boundary has the same cutoffs, in its own repeat.", "structure_found_by": "The clean boundary is flat, ordered and at 0 K. 1,241 trials on interatomic potentials, ranked by the learned potential PET-MAD, proposed its forms. r²SCAN relaxed the best in a periodic bicrystal, whose boundaries are about 15 Å apart, and this is the lowest that ended soundly, or the simplest that ties with it. It was then set between two perfect crystals at r²SCAN's lattice, which were held at the offset of that bicrystal's grains, and r²SCAN relaxed the 23 Å between them again, in a slab with about 7 Å or more of each. At 1.38 guests per nm², a learned potential proposed the guest's sites, r²SCAN relaxed 10 of them, and the lowest sound one was taken. Each denser cell starts from that site in a smaller repeat, with no new search, so it needn't be the lowest form at its coverage, and whether it would form wasn't calculated. Every cell was relaxed as a bicrystal with guests at one of its two boundaries, whose grains could part and slide, and then between perfect crystals as the clean one was. The guests are an ordered array, and not a random one. The dilute guest had no moment over 0.1 μB, so no cell has spin.", "tests": "On 15 ordered grain boundaries in 11 conductors, 25 Å of each crystal in the slab changed the resistance by at most 0.5%. Relaxing a region about 10 Å thicker around each of those boundaries changed its resistance by at most 2%. As a second code, SIESTA with TBtrans repeated 200 of our smaller ordered boundaries in PBEsol, on the same structures and by the same formula. Of those, 95 had a guest, and 183 were drawn at random. It gave no result on 2 more. Our DFT code's whole resistance differed from SIESTA's by a median 1.3%, and by at most 20%. In seven null tests, in which the guest was the host's own atom in a shaken supercell, the resistance came within 1.5% of the clean boundary's, and our margin for a real change is twice that. Without the refined run, what the guests add in the main method moved by a median 0.2% of the clean boundary's resistance, and by at most 3%, in 51 cells of 19 cases. A null test at copper's coherent twin was then 3.6% off, so without that run the margin is 7% at a boundary that reflects under a tenth.", "lab_check": "We found no usable measurement of what a known amount of an impurity adds to a boundary's resistance. On elemental metals' clean boundaries this method missed its lab check, as in earlier studies, since real polycrystals resisted up to several times as much.", "the_dilute_site": {"about": "In r²SCAN, PBEsol and RPBE, on r²SCAN's structures, scaled to each method's lattice, at a fixed length and at 0 K. A negative energy favours the boundary over the guest's lowest site in the bulk. In 20 tests, twice the area moved such an energy by about 0.04 eV on average (3 to 6% of the mean size), and by 0.2 eV at most. The lab check above isn't of these energies.", "sort": "in place of Rh", "distance_from_the_boundary's_plane_A": 2.9, "segregation_energy_eV": {"r²SCAN": -0.16, "PBEsol": -0.17, "RPBE": -0.15}}, "by_coverage": [{"guests_per_nm2": 1.38, "guests'_spacing_along_their_rows_and_between_those_A": [8.5, 8.5], "doubts": ["Some of these results are doubtful; see the notes after them."], "results": {"r²SCAN": {"specific_resistance_fOhm_m2": 0.437, "conductance_per_fOhm_m2": 1.166, "perfect_crystal's_ballistic_conductance_per_fOhm_m2": 2.38, "percent_of_channels_reflected": 51.0, "percent_that_must_reflect_for_want_of_a_channel_at_the_same_wavevector_of_this_cell": 3.0, "program's_estimate_of_the_k_sum's_error_in_the_conductance_percent": 0.9}, "PBEsol": {"specific_resistance_fOhm_m2": 0.46, "conductance_per_fOhm_m2": 1.133, "perfect_crystal's_ballistic_conductance_per_fOhm_m2": 2.37, "percent_of_channels_reflected": 52.1, "percent_that_must_reflect_for_want_of_a_channel_at_the_same_wavevector_of_this_cell": 3.0, "program's_estimate_of_the_k_sum's_error_in_the_conductance_percent": 1.0}, "LAK": {"specific_resistance_fOhm_m2": 0.412, "conductance_per_fOhm_m2": 1.207, "perfect_crystal's_ballistic_conductance_per_fOhm_m2": 2.4, "percent_of_channels_reflected": 49.7, "percent_that_must_reflect_for_want_of_a_channel_at_the_same_wavevector_of_this_cell": 3.0, "program's_estimate_of_the_k_sum's_error_in_the_conductance_percent": 1.0}}, "clean_boundary's_specific_resistance_fOhm_m2": {"r²SCAN": 0.398, "PBEsol": 0.421, "LAK": 0.375}, "added_resistance_fOhm_m2": {"r²SCAN": 0.039, "PBEsol": 0.039, "LAK": 0.037}, "added_as_percent_of_the_clean": {"r²SCAN": 10, "PBEsol": 9, "LAK": 10}, "agreement": "All 3 methods with a value have it raise the resistance, by 9% to 10%.", "in_r²SCAN": {"guest's_neighbours_within_1.25_times_its_shortest_bonds_A": {"Rh": [2.6, 2.61, 2.62, 2.63, 2.66, 2.66, 2.7, 2.71, 2.72, 2.73, 2.73, 2.74]}, "widening_over_the_clean_boundary_A": 0.01, "grains'_slide_from_the_start_A": 0.06, "largest_change_in_a_distance_under_3.5_A_from_the_start_A": 0.04, "guest's_Bader_charge_e": 1.09}, "notes_on_the_results": {"doubts": ["In r²SCAN and PBEsol and LAK this cell or the clean one lacks the second, refined self-consistent run, so their difference is less sure."]}}, {"guests_per_nm2": 2.77, "guests'_spacing_along_their_rows_and_between_those_A": [6.0, 6.0], "doubts": ["Some of these results are doubtful; see the notes after them."], "results": {"r²SCAN": {"specific_resistance_fOhm_m2": 0.484, "conductance_per_fOhm_m2": 1.106, "perfect_crystal's_ballistic_conductance_per_fOhm_m2": 2.38, "percent_of_channels_reflected": 53.5, "percent_that_must_reflect_for_want_of_a_channel_at_the_same_wavevector_of_this_cell": 5.0, "program's_estimate_of_the_k_sum's_error_in_the_conductance_percent": 0.8}, "PBEsol": {"specific_resistance_fOhm_m2": 0.505, "conductance_per_fOhm_m2": 1.077, "perfect_crystal's_ballistic_conductance_per_fOhm_m2": 2.36, "percent_of_channels_reflected": 54.4, "percent_that_must_reflect_for_want_of_a_channel_at_the_same_wavevector_of_this_cell": 5.0, "program's_estimate_of_the_k_sum's_error_in_the_conductance_percent": 0.8}, "LAK": {"specific_resistance_fOhm_m2": 0.46, "conductance_per_fOhm_m2": 1.14, "perfect_crystal's_ballistic_conductance_per_fOhm_m2": 2.4, "percent_of_channels_reflected": 52.4, "percent_that_must_reflect_for_want_of_a_channel_at_the_same_wavevector_of_this_cell": 4.0, "program's_estimate_of_the_k_sum's_error_in_the_conductance_percent": 0.8}}, "clean_boundary's_specific_resistance_fOhm_m2": {"r²SCAN": 0.398, "PBEsol": 0.421, "LAK": 0.375}, "added_resistance_fOhm_m2": {"r²SCAN": 0.086, "PBEsol": 0.084, "LAK": 0.085}, "added_as_percent_of_the_clean": {"r²SCAN": 21, "PBEsol": 20, "LAK": 23}, "agreement": "All 3 methods with a value have it raise the resistance, by 20% to 23%.", "in_r²SCAN": {"guest's_neighbours_within_1.25_times_its_shortest_bonds_A": {"Rh": [2.6, 2.62, 2.64, 2.65, 2.66, 2.67, 2.69, 2.69, 2.73, 2.73, 2.74, 2.74]}, "widening_over_the_clean_boundary_A": 0.01, "grains'_slide_from_the_start_A": 0.52, "largest_change_in_a_distance_under_3.5_A_from_the_start_A": 0.5, "guest's_Bader_charge_e": 1.1}, "notes_on_the_results": {"doubts": ["From its start at the searched site the grains slid by 0.5 Å, and neighbours' distances changed by up to 0.5 Å. So the boundary has changed its form, and the added resistance includes that.", "In r²SCAN and PBEsol and LAK this cell or the clean one lacks the second, refined self-consistent run, so their difference is less sure."]}}], "the_boundary": {"about": "In r²SCAN, for the clean boundary in the periodic bicrystal. A bond joins atoms within 3.24 Å. An atom is disturbed if its neighbours lie, as a root mean square, over a tenth of the shortest bond from their places in either grain.", "lattice_constants_A": [3.801, 3.801, 3.801], "energy_J_m2": 1.203, "excess_volume_A3_per_A2": 0.25, "repeat's_area_A2": 36.1, "the_boundary's_plane_is": "no mirror or glide plane", "disturbed_atoms_per_nm2": 27.7, "net_bonds_missing_per_nm2": 22.2, "shortest_distances_A": {"bicrystal": {"Rh–Rh": 2.46}, "bulk": {"Rh–Rh": 2.69}}}, "structure_at_2.77_guests_per_nm2": {"guest's_place_among_the_atoms_between_counted_from_0": 24, "repeat_in_the_plane_A": [[6.0093, 0.0, 0.0], [0.0, 6.0093, 0.0]], "lower_crystal": {"fills_the_heights_below_A": 2.975, "vectors_A": [[-1.2019, 2.4037, 0.0], [-2.4037, -1.2019, 0.0], [1.8028, -0.6009, 1.9003]], "atoms_A": [["Rh", 4.809, 2.411, 7.726]]}, "atoms_between_A": [["Rh", 1.205, 3.613, 3.921], ["Rh", 4.809, 2.413, 3.927], ["Rh", 2.404, 1.209, 3.927], ["Rh", 0.004, 0.008, 3.927], ["Rh", 3.608, 4.813, 3.927], ["Rh", 3.006, 3.011, 5.823], ["Rh", 0.602, 1.812, 5.823], ["Rh", 4.21, 0.608, 5.818], ["Rh", 1.807, 5.415, 5.824], ["Rh", 5.413, 4.215, 5.822], ["Rh", -0.004, 6.004, 7.717], ["Rh", 3.595, 4.821, 7.718], ["Rh", 4.826, 2.404, 7.717], ["Rh", 2.416, 1.224, 7.718], ["Rh", 1.204, 3.613, 7.724], ["Rh", 4.211, 0.603, 9.634], ["Rh", 1.803, 5.401, 9.631], ["Rh", 2.99, 3.019, 9.632], ["Rh", 5.425, 4.215, 9.634], ["Rh", 0.611, 1.826, 9.637], ["Rh", 4.811, 2.445, 11.516], ["Rh", 2.381, 1.212, 11.531], ["Rh", 0.044, -0.007, 11.54], ["Rh", 3.589, 4.785, 11.551], ["Mo", 1.2, 3.624, 11.618], ["Rh", 4.225, 0.618, 13.3], ["Rh", 0.553, 1.814, 13.376], ["Rh", 3.013, 2.946, 13.416], ["Rh", 5.401, 4.238, 13.418], ["Rh", 1.854, 5.435, 13.5], ["Rh", 5.182, 2.714, 15.529], ["Rh", 1.657, 1.544, 15.603], ["Rh", 0.38, 5.155, 15.63], ["Rh", 2.789, 3.995, 15.659], ["Rh", 4.001, 0.324, 15.705], ["Rh", 5.818, 0.946, 17.479], ["Rh", 0.995, 3.346, 17.478], ["Rh", 3.416, 2.154, 17.493], ["Rh", 4.601, 4.535, 17.495], ["Rh", 2.196, 5.769, 17.51], ["Rh", 2.798, 3.943, 19.397], ["Rh", 0.399, 5.147, 19.397], ["Rh", 5.214, 2.749, 19.398], ["Rh", 1.595, 1.555, 19.397], ["Rh", 4.011, 0.346, 19.402], ["Rh", 4.603, 4.551, 21.3], ["Rh", 3.405, 2.145, 21.302], ["Rh", 1.001, 3.352, 21.3], ["Rh", 2.205, 5.753, 21.302], ["Rh", 5.81, 0.943, 21.301], ["Rh", 2.804, 3.949, 23.205], ["Rh", 1.601, 1.547, 23.204], ["Rh", 0.4, 5.151, 23.205], ["Rh", 5.208, 2.748, 23.203], ["Rh", 4.007, 0.344, 23.204], ["Rh", 4.608, 4.551, 25.099], ["Rh", 3.405, 2.148, 25.099], ["Rh", 2.203, 5.753, 25.099], ["Rh", 1.001, 3.349, 25.1], ["Rh", 5.809, 0.946, 25.099]], "upper_crystal": {"fills_the_heights_above_A": 26.048, "vectors_A": [[-2.4037, 1.2019, 0.0], [-1.2019, -2.4037, 0.0], [1.8028, 0.6009, 1.9003]], "atoms_A": [["Rh", 2.805, 3.95, 23.198]]}}, "run_times": ["r²SCAN relaxation between two leads, in our DFT code (100 atoms): 15 s on one H200.", "r²SCAN relaxation of a bicrystal and its third vector, in our DFT code, 2 runs (150 atoms): 110 to 247 s each on 32 vCPUs (AMD EPYC, Intel Xeon).", "r²SCAN relaxation between two leads, in our DFT code, 2 runs (100 to 200 atoms): 304 to 797 s each on 32 vCPUs (AMD EPYC 9755).", "r²SCAN transmission in our DFT code (280 atoms): 429 s on one H100.", "PBEsol transmission in our DFT code, 2 runs (140 to 280 atoms): 151 to 259 s each on one H100.", "LAK transmission in our DFT code (280 atoms): 323 s on one H100.", "r²SCAN transmission in our DFT code, 2 runs (140 atoms): 1,880 to 2,417 s each on 32 vCPUs (AMD EPYC 9755, Intel Xeon).", "LAK transmission in our DFT code, 2 runs (140 atoms): 2,617 to 3,527 s each on 32 vCPUs (Intel Xeon).", "r²SCAN relaxation of a bicrystal and its third vector, in our DFT code, 2 runs (75 atoms): 55 to 365 s each on 16 vCPUs (AMD EPYC, Intel Xeon 6975P-C).", "PBEsol transmission in our DFT code (140 atoms): 1,579 s on 32 vCPUs (AMD EPYC 9755)."]}